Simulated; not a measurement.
{"formula": "C3H5N5", "space_group": "P2_1/c", "property": "Bader charges", "method": {"name": "r²SCAN+rVV10, with Bader's analysis of the density", "program": "our DFT code", "known_error": "In our tests on over 100 crystals, our DFT code's and VASP's mean charges of an element differed by 0.01 e in the median, and by about 0.3 e at most, in perchlorates, where our DFT code's match a calculation with all the electrons."}, "notes": ["Sites are numbered by element in the order of the structure's list, and are given only where an element's atoms differ by 0.05 e or more.", "A Bader charge is not an oxidation state: in a salt it's usually smaller, and in an alloy it also counts how the atoms share the space.", "Our own script averages the atoms' charges, and gives any maximum of the density on a bond between two like atoms of a non-metal or metalloid to those atoms.", "The remaining notes are on the crystal's structure and ground state.", "In a crystal of molecules, the gap in r²SCAN+rVV10 was typically 35 to 45% narrower than by G₀W₀ in our tests."], "caution": "The crystal's structure or ground state is in some doubt; see the notes after the results.", "values": {"mean_charges_e": {"C": 0.76, "H": 0.17, "N": -0.62}, "charges_of_unlike_sites_e": {"C1": 0.33, "C2": 0.33, "C3": 1.62, "H1": 0.09, "H2": 0.07, "H3": 0.09, "H4": 0.07, "H5": 0.51, "N1": -0.09, "N2": -0.89, "N3": -0.11, "N4": -0.78, "N5": -1.25}, "mean_basin_volumes_Å3": {"C": 7.2, "H": 5.2, "N": 12.8}}, "structure": {"cell": {"a": 7.07, "b": 6.71, "c": 10.103, "beta": 111.02}, "sites": [["C", "4e", 0.1444, 0.1107, 0.337], ["C", "4e", 0.2457, 0.1992, 0.9206], ["C", "4e", 0.3333, 0.0384, 0.5731], ["H", "4e", -0.018, 0.1284, 0.2826], ["H", "4e", 0.1328, 0.1048, 0.9401], ["H", "4e", 0.2134, 0.0602, 0.2619], ["H", "4e", 0.3243, 0.1135, 0.8644], ["H", "4e", 0.4548, 0.1849, 0.1432], ["N", "4e", 0.1542, 0.7223, 0.9714], ["N", "4e", 0.1915, 0.5299, 0.9543], ["N", "4e", 0.2662, 0.7345, 0.6004], ["N", "4e", 0.3819, 0.6061, 0.1691], ["N", "4e", 0.3919, 0.2245, 0.5566]], "relaxed_in": "r²SCAN+rVV10", "starting_structure": "a measured one from the Crystallography Open Database"}, "ground_state": {"method": "r²SCAN+rVV10", "program": "our DFT code", "energy_above_hull_meV_per_atom": 299, "magnetic_order": "none"}, "notes_on_the_results": {"notes": ["The remaining notes are on the crystal's structure and ground state.", "Its volume ends 8% smaller than in the measured structure from which it began. The calculation leaves out thermal and zero-point expansion.", "Another structure of this formula, a measured one (COD 2214190) in space group P2_1/c too, made of separate C₃H₅N₅ molecules whose atoms are bonded differently, lies 251 meV per atom below the crystal."]}, "run_times": {"this_property": ["Our DFT code, r²SCAN+rVV10 single point with Bader charges (52 atoms, 90 k-points): 31 s on 16 vCPUs (Intel Xeon)."]}}